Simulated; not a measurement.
{"formula": "BaRuV2O8", "space_group": "C2/m", "property": "magnetic ground state among collinear orders", "method": {"name": "r²SCAN", "program": "dft", "known_error": "On insulators without a U in our tests, it told rightly whether a magnet has a net moment or is an antiferromagnet in 124 of 135, missed measured ordered moments by 0.4 μB on average, and gave an order to 9 of 22 that really have none. Its competing phases and elements may have used any of our builds. Put on one zero, their energies agreed within 0.13 meV per atom in nine of ten, but about one magnetic run in fifty ended in another state."}, "notes": ["The moments are spins alone, and a site's is that within a sphere whose radius is about 0.4 of its atom's shortest bond. That holds only a third to three quarters of a 4d or 5d ion's spin.", "A label such as O3 counts that element's sites, in the structure's order."], "caution": "Some of these results are doubtful; see the notes after them.", "values": {"magnetic_order": "ferromagnetic", "kind_of_order_is_decided_in_this_method": false, "net_moment_μB_per_formula_unit": 2.0, "magnetisation_T": 0.13, "site_moments_μB": {"Ru": 1.12, "O3": [0.1, 0.05]}, "list_of_orders_from_another_structure_or_filling": [{"order": "spins opposed in none of the Ru–Ru pairs at 5.17 Å, none at 5.59 Å and all at 7.59 Å", "energy_meV_per_magnetic_atom": -0.8}, {"order": "parallel spins", "energy_meV_per_magnetic_atom": 0}, {"order": "spins opposed in half of the Ru–Ru pairs at 5.17 Å, all at 5.59 Å and all at 7.59 Å", "energy_meV_per_magnetic_atom": 7.3}, {"order": "spins opposed in half of the Ru–Ru pairs at 5.17 Å, all at 5.59 Å and none at 7.59 Å", "energy_meV_per_magnetic_atom": 8.3}, {"order": "spins opposed in all of the Ru–Ru pairs at 5.17 Å, none at 5.59 Å and none at 7.59 Å", "energy_meV_per_magnetic_atom": 31}]}, "structure": {"cell": {"a": 8.65, "b": 5.595, "c": 7.59, "beta": 93.69}, "sites": [["Ba", "2a", 0, 0, 0], ["Ru", "2c", 0, 0, 0.5], ["V", "4i", 0.3714, 0, 0.7048], ["O", "4i", 0.2252, 0, 0.5477], ["O", "4i", 0.3115, 0, 0.9077], ["O", "8j", -0.0152, 0.241, 0.6854]], "relaxed_in": "r²SCAN", "starting_structure": "a calculated one from the Open Quantum Materials Database"}, "ground_state": {"method": "r²SCAN", "program": "dft", "energy_above_hull_meV_per_atom": 26}, "notes_on_the_results": {"notes": ["Opposed spins lay about as low or lower in the rougher runs, and that order may not have been relaxed in the structure by which parallel spins then gained, so the kind of order isn't decided.", "By their coarse meshes of k-points, the list's energies can be several meV off.", "The runs in the list of orders had another structure, spin state or filling of the orbitals than the ground state, so their energies don't measure the coupling of its spins.", "This is the lowest state found from 12 collinear starts. The list's distances and energies, per Ru, are from rougher runs with fewer k-points, on the structure to which parallel spins first relaxed. With the two compared states relaxed and with the full k-points, the best other state (spins opposed in half of the pairs at 5.17 Å, all at 5.59 Å and all at 7.59 Å) lies 5.2 meV per Ru higher. The list leaves out further states.", "Parallel spins end 11.7 meV per Ru lower from a later start than from their first one, which may come from another structure, other moments or another filling of the orbitals.", "A distortion to a lower symmetry strains the crystal by up to 0.6% and shifts atoms by up to 0.04 Å, which is averaged out in the structure that is given. Before that averaging, Ru has 6 O (2 at 1.93, 2 at 1.96 and 2 at 1.99 Å).", "Without a U, the gap in r²SCAN of a compound with moments on an open d shell can be several times too narrow.", "The ground state leaves out spin–orbit coupling, which is strong on Ru, and can change or remove the moments, and with them the order and any gap."]}}